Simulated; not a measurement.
{"formula": "C18H10Cl2N2", "space_group": "P2_1/c", "property": "Bader charges", "method": {"name": "r²SCAN+rVV10, with Bader's analysis of the density", "program": "our DFT code", "known_error": "In our tests on over 100 crystals, our DFT code's and VASP's mean charges of an element differed by 0.01 e in the median, and by about 0.3 e at most, in perchlorates, where our DFT code's match a calculation with all the electrons."}, "notes": ["Sites are numbered by element in the order of the structure's list, and are given only where an element's atoms differ by 0.05 e or more.", "A Bader charge is not an oxidation state: in a salt it's usually smaller, and in an alloy it also counts how the atoms share the space.", "Our own script averages the atoms' charges, and gives any maximum of the density on a bond between two like atoms of a non-metal or metalloid to those atoms.", "The remaining notes are on the crystal's structure and ground state.", "In a crystal of molecules, the gap in r²SCAN+rVV10 was typically 35 to 45% narrower than by G₀W₀ in our tests."], "values": {"mean_charges_e": {"C": 0.09, "H": 0.16, "N": -1.34, "Cl": -0.25}, "charges_of_unlike_sites_e": {"C1": -0.02, "C2": 0.4, "C3": -0.03, "C4": -0.02, "C5": 0.39, "C6": 0.0, "C7": 0.0, "C8": 0.04, "C9": 0.01, "H1": 0.08, "H2": 0.47, "H3": 0.09, "H4": 0.09, "H5": 0.1}, "mean_basin_volumes_Å3": {"C": 10.0, "H": 5.4, "N": 13.6, "Cl": 29.3}}, "structure": {"cell": {"a": 14.649, "b": 5.768, "c": 7.663, "beta": 100.07}, "sites": [["C", "4e", 0.04, 0.2201, 0.463], ["C", "4e", 0.0503, 0.6594, 0.1105], ["C", "4e", 0.0907, 0.0574, 0.5753], ["C", "4e", 0.1846, 0.0542, 0.6709], ["C", "4e", 0.197, 0.6618, 0.2602], ["C", "4e", 0.2583, 0.2104, 0.6837], ["C", "4e", 0.2815, 0.7238, 0.3626], ["C", "4e", 0.3422, 0.1449, 0.7851], ["C", "4e", 0.3544, 0.5684, 0.3733], ["H", "4e", 0.0697, 0.1147, 0.9352], ["H", "4e", 0.1037, 0.5598, 0.7769], ["H", "4e", 0.2514, 0.1245, 0.115], ["H", "4e", 0.2913, 0.611, 0.9304], ["H", "4e", 0.4212, 0.6121, 0.4506], ["N", "4e", 0.116, 0.7125, 0.7207], ["Cl", "4e", 0.4361, 0.1664, 0.3057]], "relaxed_in": "r²SCAN+rVV10", "starting_structure": "a measured one from the Crystallography Open Database"}, "ground_state": {"method": "r²SCAN+rVV10", "program": "our DFT code", "energy_above_hull_meV_per_atom": 255, "magnetic_order": "none"}, "run_times": {"this_property": ["Our DFT code, r²SCAN+rVV10 single point with Bader charges (64 atoms, 72 k-points): 26 s on 16 vCPUs (AMD EPYC)."]}}